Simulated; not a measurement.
{"formula": "La3Te4", "space_group": "I-43d", "property": "sound speeds, the Debye temperature, and rough estimates of the thermal conductivity", "method": {"name": "Christoffel's equation for sound, starting from the crystal as relaxed in PBEsol", "program": "dft", "run_in": "PBEsol", "by_quantity": ["Debye temperature, longitudinal speed of sound, transverse speed of sound: PBEsol, from the elastic constants"], "in_general": "The elastic constants, from strained cells in the ground state's own method, give the speeds and the Debye temperature. Cahill's model gives the conductivity of a glass, and Slack's formula a rough one for the crystal, with no scattering calculated and the anharmonicity guessed from Poisson's ratio. In our test on 51 measured crystals, with r²SCAN's elastic constants, Slack's was typically off by a factor of 2.6, either way. The ground state's own program gives the stresses. Our own scripts fit the elastic constants to them, and apply the published formulas."}, "values": {"longitudinal_sound_speed_of_a_polycrystal_in_km/s": 3.71, "shear_sound_speed_of_a_polycrystal_in_km/s": 2.02, "Debye_mean_of_the_sound_speeds_in_km/s": 2.25, "highest_sound_speed_in_any_direction_in_km/s": 3.86, "lowest_sound_speed_in_any_direction_in_km/s": 1.89, "acoustic_impedance_of_a_polycrystal_in_MRayl": 26.4, "Debye_temperature_from_the_elastic_constants_in_K": 213, "least_lattice_thermal_conductivity_at_300_K_by_Cahill's_model_in_W/(m_K)": 0.42, "lattice_thermal_conductivity_at_300_K_by_Slack's_formula_in_W/(m_K)": null}, "structure": {"cell": {"a": 9.525}, "sites": [["La", "12a", 0.375, 0, 0.25], ["Te", "16c", 0.0772, 0.0772, 0.0772]], "relaxed_in": "PBEsol", "starting_structure": "a measured one from the Crystallography Open Database"}, "notes_on_the_results": {"notes": ["Sound, from the elastic constants by the DFT code's PBEsol: in a polycrystal 3.71 km/s lengthwise and 2.02 in shear, from a bulk modulus of 59.3 GPa, a shear modulus of 29.0 GPa and a density of 7.13 g/cm³. Its acoustic impedance is 26.4 MRayl.", "The three waves' speeds in km/s are 3.86, 1.89 and 1.89 along a. Over all directions they range from 1.89 to 3.86.", "Debye temperature: 213 K, from a mean speed of 2.25 km/s, which is over the single crystal's directions and weights the slowest waves most.", "Cahill's model gives 0.42 W/(m K) at 300 K for the conductivity that its lattice would have as a glass, which is roughly the least that it could have.", "In PBEsol it is a metal, whose electrons carry and scatter heat, so Slack's estimate is left out."]}, "run_times": {"this_calculation": ["PBEsol relaxation in a fixed cell for the elastic constants, 2 runs (14 atoms, 9×9×9 k-mesh): 1.9 min (3 steps) and 2.7 min (6 steps) on 16 vCPUs (AMD EPYC)."]}}